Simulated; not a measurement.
{"material": "amorphous Sb₂₀Ga₇Te₅₇.₇Se₁₅.₃", "family": "chalcogenide glasses", "design": {"Ge": 0, "As": 0, "Sb": 20, "Si": 0, "Ga": 7, "chalcogens": {"Te": 79, "Se": 21}}, "nominal_atomic_percent": {"Sb": 20, "Ga": 7, "Te": 57.67, "Se": 15.33}, "method": "One small cell of this glass, which a learned potential quenched from the melt. r²SCAN-D3 in the DFT code relaxed the atoms without spin, in a cell whose volume the potential had set, and HSE06 was run on the result. A gap lies between a cell's highest filled and lowest empty levels at Γ. The gap without tail states leaves about four orbitals per hundred atoms out of each band. The formation energy is from the elements' crystals, with no correction. The quench is many orders of magnitude faster than any real melt's, and the glass has no hydrogen or pores, so a deposited film may be denser or lighter. This composition may crystallise or unmix when it is really melted. In tests r²SCAN-D3 lowered the potential's resting cells by 20 to 75 meV/atom, so the potential's structures are approximate. No glass with Sb and without Ge was compared with measurements. In such selenides this potential has given Sb four Se at 2.72 Å, where measured Ge–Ga–Sb–Se glasses have three at 2.58 Å, so this network may be its artefact.", "check_against_measurements": "None of these values has been checked against measurements.", "atoms_in_the_cell": {"Ga": 6, "Sb": 16, "Se": 13, "Te": 47}, "shows_crystalline_order": false, "formation_energy_ev_per_atom": -0.078, "r2scan_gap_ev": 0.343, "r2scan_gap_without_tail_states_ev": 1.046, "hse06_gap_ev": 0.528, "hse06_gap_without_tail_states_ev": 1.336, "relaxation": {"converged": true, "steps": 38, "energy_change_ev": -3.914, "largest_force_left_ev_per_angstrom": 0.055}, "structure_from_the_learned_potential": {"cubic_cell_side_angstrom": 13.978, "positions_angstrom": {"Ga": [[3.854, 3.226, 3.489], [13.717, 13.059, 4.08], [0.683, 8.097, 0.002], [5.037, 3.218, 0.121], [13.744, 2.603, 3.147], [0.902, 10.351, 3.126]], "Sb": [[9.106, 9.496, 3.445], [9.276, 5.119, 13.07], [6.819, 9.783, 10.28], [7.052, 9.008, 5.484], [3.42, 6.015, 6.224], [10.81, 12.321, 13.059], [7.002, 2.631, 6.929], [0.645, 0.053, 9.9], [9.322, 6.945, 6.497], [7.524, 1.987, 11.432], [2.675, 0.461, 0.765], [4.318, 8.985, 2.245], [3.508, 8.043, 11.647], [5.31, 13.005, 7.813], [8.899, 8.96, 13.693], [1.808, 11.578, 6.949]], "Se": [[11.162, 10.134, 0.484], [4.09, 3.528, 5.899], [6.023, 8.306, 12.37], [5.711, 4.011, 2.253], [2.062, 12.25, 4.223], [10.854, 7.869, 4.501], [2.156, 8.437, 3.614], [4.253, 10.755, 6.807], [12.932, 0.183, 6.047], [12.741, 10.884, 3.969], [3.632, 0.893, 3.117], [0.158, 7.959, 11.61], [13.733, 0.473, 2.079]], "Te": [[2.775, 1.978, 11.079], [12.524, 4.773, 13.881], [8.587, 13.6, 10.059], [10.406, 9.252, 7.99], [11.675, 2.084, 11.467], [12.342, 12.452, 8.745], [3.41, 11.183, 0.357], [9.988, 7.443, 11.561], [13.207, 2.468, 9.156], [1.64, 4.489, 2.587], [3.042, 6.912, 0.241], [11.611, 5.448, 7.566], [7.924, 12.029, 12.508], [0.798, 5.628, 5.144], [2.645, 0.26, 7.37], [5.387, 0.662, 13.701], [0.138, 2.485, 5.754], [12.744, 7.074, 1.415], [5.762, 6.93, 3.972], [11.67, 10.773, 10.823], [7.453, 5.807, 8.763], [12.854, 7.825, 8.062], [6.985, 11.1, 1.442], [0.662, 10.777, 0.445], [8.234, 4.555, 4.747], [10.257, 13.401, 2.736], [13.755, 5.454, 11.306], [9.456, 1.809, 13.883], [7.924, 11.195, 7.695], [6.381, 4.759, 12.395], [3.722, 5.423, 10.529], [5.546, 11.159, 3.913], [5.373, 2.012, 9.33], [6.378, 0.341, 5.401], [2.019, 11.106, 10.174], [2.327, 3.224, 13.737], [10.402, 2.894, 5.241], [9.453, 1.291, 7.694], [9.552, 11.903, 4.984], [13.568, 0.17, 12.607], [4.65, 11.797, 10.663], [8.073, 1.015, 2.266], [1.739, 5.681, 8.596], [8.603, 6.742, 1.451], [9.492, 3.74, 10.144], [11.475, 3.815, 2.706], [5.625, 7.903, 8.316]]}}, "structure_relaxed_by_dft": {"cubic_cell_side_angstrom": 13.978, "positions_angstrom": {"Ga": [[3.772, 3.581, 3.683], [13.689, 13.128, 3.882], [0.749, 7.961, 13.849], [4.948, 3.22, 0.307], [13.856, 2.708, 3.409], [0.945, 10.462, 2.829]], "Sb": [[9.067, 10.0, 3.419], [9.409, 5.068, 13.256], [7.523, 8.701, 10.322], [6.876, 9.624, 5.227], [3.221, 6.351, 6.347], [10.683, 12.161, 12.444], [7.502, 2.959, 7.017], [0.889, 13.285, 10.043], [8.689, 7.013, 6.889], [7.643, 1.864, 11.729], [2.439, 0.566, 1.321], [4.333, 8.851, 1.923], [3.681, 7.638, 11.143], [4.977, 12.367, 7.915], [8.79, 9.087, 13.895], [1.528, 11.233, 6.647]], "Se": [[10.95, 10.515, 0.449], [4.142, 3.951, 6.045], [6.059, 7.863, 12.277], [5.602, 4.298, 2.316], [1.996, 12.33, 3.981], [10.618, 8.338, 4.852], [2.207, 8.519, 3.409], [3.934, 10.296, 6.477], [12.753, 0.261, 5.806], [12.696, 11.013, 3.444], [3.504, 1.21, 3.544], [13.916, 7.715, 11.6], [13.78, 0.772, 2.011]], "Te": [[3.637, 1.231, 11.483], [12.34, 4.805, 0.084], [8.565, 13.082, 9.614], [11.276, 9.967, 6.757], [12.181, 1.792, 11.79], [12.414, 12.528, 8.723], [3.789, 11.001, 0.16], [9.953, 7.81, 11.619], [0.107, 2.107, 9.761], [1.449, 4.712, 2.787], [3.119, 6.86, 0.055], [11.044, 6.213, 8.51], [7.578, 11.457, 11.733], [0.289, 6.117, 5.106], [2.424, 13.802, 7.479], [5.414, 0.637, 13.657], [0.23, 2.355, 5.974], [12.74, 7.191, 1.389], [6.172, 7.105, 4.453], [11.696, 10.456, 10.414], [7.018, 5.848, 8.977], [13.05, 8.032, 7.723], [6.852, 11.525, 1.347], [0.962, 10.611, 0.153], [8.743, 4.781, 5.113], [9.865, 13.914, 2.417], [13.711, 5.208, 11.627], [9.41, 2.233, 0.056], [7.91, 11.186, 7.654], [6.35, 4.337, 12.322], [3.436, 4.907, 10.404], [5.325, 11.409, 3.659], [5.449, 1.192, 9.382], [6.717, 0.92, 5.275], [1.714, 10.263, 9.565], [2.294, 3.129, 0.041], [11.674, 4.276, 5.745], [9.963, 1.891, 7.964], [9.484, 12.465, 4.731], [13.369, 13.438, 12.774], [4.217, 11.188, 10.39], [7.65, 1.728, 2.776], [1.505, 5.558, 8.476], [8.705, 6.657, 1.499], [9.621, 3.573, 10.183], [11.291, 3.202, 3.24], [5.097, 7.771, 8.263]]}}, "run_times": ["a learned potential's quench at 0.5 K/ps in LAMMPS, 4 melts to a run, 4 runs (399 to 402 atoms): 7,557 to 7,619 s each on 4 vCPUs (Intel Xeon).", "a learned potential's quench of 6 small cells in LAMMPS (80 atoms): 214 s on 4 vCPUs (AMD EPYC).", "r²SCAN-D3 relaxation, 6 runs (80 to 83 atoms): 333 to 869 s each on 16 vCPUs (Intel Xeon).", "r²SCAN-D3 single point, 6 runs (80 to 83 atoms): 19 to 39 s each on 16 vCPUs (AMD EPYC, Intel Xeon).", "HSE06 single point, 6 runs (80 to 83 atoms): 228 to 592 s each on 16 vCPUs (AMD EPYC)."]}